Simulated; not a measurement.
{"formula": "P2N6H10S", "space_group": "P2_1/c", "property": "point defect", "of": {"defect": "O on N's site", "site_is_one_of": [["N", "4e", 0.0125, 0.5631, 0.2424], ["N", "4e", 0.0803, 0.2203, 0.0761], ["N", "4e", 0.1689, 0.6159, 0.6813], ["N", "4e", 0.2995, 0.5895, 0.1267], ["N", "4e", 0.339, 0.6026, 0.523], ["N", "4e", 0.4389, 0.6881, 0.8076]]}, "method": {"name": "r²SCAN+rVV10 supercell at one k-point, searched from several starting structures in PBEsol, corrected for its size, and set against HSE06's band edges", "program": "VASP 6.6.1, with our DFT code for the band edges and the permittivity, and pydefect 0.10.1 for the correction"}, "notes": ["Charges from +1 to −1 were calculated, in a supercell of 152 atoms whose images lie 11.7 Å apart. There, at one mean-value k-point, away from Γ, VASP relaxed 14 defect structures with PBEsol, and then, with r²SCAN+rVV10, the best at each charge that the defect held. A relaxation stops, often at its first step in the second functional, once it is predicted to gain under 4 meV more in the first or 8 meV in the second, and that gain is counted. One that runs out of steps may have up to 50 meV left. The size correction (after Kumagai and Oba) uses a static permittivity of 4.4 to 6.3 by axis. Of the six sites that N has, only three were calculated.", "Only the nearest neighbours are listed, so longer bonds may be left out.", "The remaining notes are on the crystal's structure and ground state.", "In a crystal of molecules, the gap in r²SCAN+rVV10 was typically 35 to 45% narrower than by G₀W₀ in our tests."], "caution": "Some of these results are doubtful; see the notes after them.", "structure": {"cell": {"a": 9.954, "b": 7.555, "c": 9.862, "beta": 107.38}, "sites": [["P", "4e", 0.1345, 0.0851, 0.2152], ["P", "4e", 0.3074, 0.6985, 0.6583], ["N", "4e", 0.0125, 0.5631, 0.2424], ["N", "4e", 0.0803, 0.2203, 0.0761], ["N", "4e", 0.1689, 0.6159, 0.6813], ["N", "4e", 0.2995, 0.5895, 0.1267], ["N", "4e", 0.339, 0.6026, 0.523], ["N", "4e", 0.4389, 0.6881, 0.8076], ["H", "4e", -0.0053, 0.1758, -0.0031], ["H", "4e", 0.0186, 0.0389, 0.6769], ["H", "4e", 0.0581, 0.6766, 0.2208], ["H", "4e", 0.1569, 0.242, 0.5329], ["H", "4e", 0.2691, 0.542, 0.0261], ["H", "4e", 0.263, 0.5242, 0.4601], ["H", "4e", 0.2971, 0.4998, 0.2027], ["H", "4e", 0.3993, 0.6631, 0.4693], ["H", "4e", 0.4516, 0.5649, 0.8517], ["H", "4e", 0.4687, 0.2347, 0.7032], ["S", "4e", 0.2975, 0.2078, 0.3538]], "relaxed_in": "r²SCAN+rVV10", "starting_structure": "a calculated one from the Materials Project"}, "values": {"stable_charges": null, "transition_levels": null, "formation_energy_with_fermi_level_at_valence_band_top_eV": null, "formation_energy_with_fermi_level_in_mid_gap_eV": null}, "ground_state": {"method": "r²SCAN+rVV10", "program": "our DFT code", "energy_above_hull_meV_per_atom": 0, "magnetic_order": "none"}, "notes_on_the_results": {"notes": ["The band edges are HSE06's, by our DFT code, 5.7 eV apart. Aligned by the mean electrostatic potential, HSE06's valence-band top lies 0.50 eV below r²SCAN+rVV10's, and its conduction-band bottom 0.39 eV above r²SCAN+rVV10's, whose gap is 4.76 eV with the supercell's settings. Unless it is said below, a deep level stays put while those edges move, so its depth changes by that edge's shift.", "The defect's levels aren't settled, since at a charge of −1 a run didn't finish or didn't settle.", "The study goes on without counting those runs of the defect, so none of the numbers below is settled. The perfect crystal itself may gain by the distortion that one of the defect's states sets off. As the Fermi level rises through the gap, the defect's charge goes from +1 to −1. (+1/−1) lies 2.81 eV above the valence-band top and 2.84 eV below the conduction-band bottom. It takes more than one electron at once (negative U), and there the charge 0 lies 0.54 eV higher.", "At a charge of +1, it has 2 P at 1.61 to 1.64 Å, where N had 2 P at 1.60 Å. At a charge of −1, it has 1 P at 1.49 Å and 2 H at 1.67 to 1.82 Å, where N had 2 P at 1.60 Å (of which 1 P is now 3.38 Å away), and lies 0.7 Å off the site, and one P atom has moved 1.2 Å away from the defect's site.", "Formation energy, not settled: 1.70 eV with the Fermi level in mid-gap (−1.10 eV at the valence-band top and −1.13 eV at the conduction-band bottom), with chemical potentials, counted from the elements at 0 K, of −3.66 eV for O and −1.01 eV for N, in equilibrium with elemental P, solid P₃N₉H₁₂ from the Materials Project, solid PN₃H₆S from the Materials Project, solid (NH₄)₂S from OQMD and solid NH₄PO₂N₂H₄ from the Materials Project. By these energies the crystal can't form from H₂ and N₂ at 1000 K and 1 bar (−0.71 eV for H and −1.03 eV for N), so the growth that needs the least of those gases is taken, whether or not it is the best. Where the energy is below zero, the defect would form until it had moved the Fermi level.", "At a charge of −1 at least one starting structure didn't settle, or rearranged the whole cell, and is left out. It didn't settle on every site, so a lower one may have been missed."], "on_the_method": {"known_error": "Twenty donors' levels were 0.15 eV from measured ones on average, but the seven deeper than 0.1 eV were 0.4 off and the worst 1.4; formation energies were 0.5 eV off for Schottky and Frenkel pairs, nearly all in halides, and a like calculation of neutral oxygen vacancies was 0.8 eV off."}}, "run_times": {"this_property": ["Our DFT code, r²SCAN single point, 2 runs (76 atoms): 9 s (18 k-points) and 29 s (60 k-points) on 16 vCPUs (Intel Xeon).", "Our DFT code, r²SCAN single point with band energies, 3 runs (76 atoms): from 8 s (18 k-points, bands at 5 k-points) to 42 s (18 k-points, bands at 68 k-points) on 16 vCPUs, summing to 73 s.", "Our DFT code, HSE06 single point (76 atoms, 8 k-points): 89 s on 32 vCPUs (Intel Xeon).", "Our DFT code, r²SCAN DFPT Γ-point phonons, permittivity and Born charges with their ground state (76 atoms, 18 k-points, further k-points of its own for the field's response): 4.8 min on 16 vCPUs (Intel Xeon).", "pydefect, finite-size charge corrections, 16 runs: 2 to 4 s each on 4 vCPUs, summing to 36 s.", "Its runs, timed or not, include those on the perfect crystal, and any on an element, but not those behind its hull of competing phases."]}}